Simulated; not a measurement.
{"formula": "Sc2TiPt2In3", "space_group": "Amm2", "property": "Bader charges", "method": {"name": "r²SCAN, with Bader's analysis of the density", "program": "our DFT code", "known_error": "In our tests on over 100 crystals, our DFT code's and VASP's mean charges of an element differed by 0.01 e in the median, and by about 0.3 e at most, in perchlorates, where our DFT code's match a calculation with all the electrons."}, "notes": ["A Bader charge is not an oxidation state: in a salt it's usually smaller, and in an alloy it also counts how the atoms share the space.", "Our own script averages the atoms' charges, and gives any maximum of the density on a bond between two like atoms of a non-metal or metalloid to those atoms.", "Electrons between the atoms, as in an electride, count as an atom's unless the density has a maximum there.", "The values leave out spin–orbit coupling."], "values": {"mean_charges_e": {"Sc": 1.58, "Ti": 1.43, "Pt": -1.82, "In": -0.32}, "mean_basin_volumes_Å3": {"Sc": 11.0, "Ti": 11.2, "Pt": 25.5, "In": 23.9}}, "structure": {"cell": {"a": 3.268, "b": 12.851, "c": 7.427}, "sites": [["Sc", "4d", 0, 0.2105, 0], ["Ti", "2a", 0, 0, 0.3689], ["Pt", "4e", 0.5, 0.1612, 0.2931], ["In", "2b", 0.5, 0, 0.0268], ["In", "4e", 0.5, 0.1157, 0.6732]], "relaxed_in": "r²SCAN", "starting_structure": "a calculated one from the Open Quantum Materials Database"}, "ground_state": {"method": "r²SCAN", "program": "our DFT code", "energy_above_hull_meV_per_atom": 7, "magnetic_order": "none"}, "run_times": {"this_property": ["Our DFT code, r²SCAN single point with Bader charges (8 atoms, 576 k-points): 29 s on 4 vCPUs (AMD EPYC)."]}}